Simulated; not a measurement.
{"formula": "Zr3Sn2Se8", "space_group": "C2/m", "property": "point defect", "of": {"defect": "Se on Sn's site"}, "method": {"name": "HSE06 supercell at one k-point, with the atoms held where r²SCAN+rVV10 left them after a search in PBEsol, and corrected for its size", "program": "VASP 6.6.1, with our DFT code for the band gap and the permittivities, and pydefect 0.10.1 for the correction"}, "notes": ["Charges from +2 to 0 were calculated, in a supercell of 52 atoms whose images lie 10.2 Å apart. There, at one mean-value k-point, away from Γ, VASP relaxed twelve defect structures with PBEsol, and then, with r²SCAN+rVV10, the best at each charge that the defect held. A relaxation stops, often at its first step in the second functional, once it is predicted to gain under 4 meV more in the first or 8 meV in the second, and that gain is counted. One that runs out of steps may have up to 50 meV left. The size correction (after Kumagai and Oba) uses a static permittivity of 35 to 97 by axis.", "Only the nearest neighbours are listed, so longer bonds may be left out."], "caution": "Some of these results are doubtful; see the notes after them.", "values": {"host_band_gap_eV": 0.9, "stable_charges": [0], "further_charges_may_be_stable": true, "transition_levels": []}, "structure": {"cell": {"a": 14.494, "b": 7.68, "c": 6.749, "beta": 107.25}, "sites": [["Zr", "2a", 0, 0, 0], ["Zr", "4h", 0, 0.2623, 0.5], ["Sn", "4i", 0.2513, 0, 0.8341], ["Se", "4i", 0.1093, 0, 0.3982], ["Se", "4i", 0.3835, 0, 0.5614], ["Se", "8j", 0.1119, 0.2426, 0.9013]], "relaxed_in": "r²SCAN+rVV10", "starting_structure": "a calculated one from the Alexandria database"}, "ground_state": {"method": "r²SCAN+rVV10", "program": "our DFT code", "energy_above_hull_meV_per_atom": 82, "magnetic_order": "none"}, "notes_on_the_results": {"notes": ["VASP then ran HSE06 on two of the defect's structures and on the perfect cell, with the atoms held. Those are the states that were stable in r²SCAN or might become so, and the hybrid hasn't tested any other charge. The valence-band top is the perfect cell's highest level, moved by r²SCAN's step from its k-point to the true top, and the gap of 0.9 eV is HSE06's by our DFT code. These values leave out spin–orbit coupling, which hardly changes the ground state's gap.", "The defect is neutral at every Fermi level, with no level found in the gap. No positive state was found to be stable in the gap. No negative state was found to be stable in the gap.", "Counting from the valence-band top, the study from r²SCAN+rVV10's energies, in the same gap, has no level in the gap.", "At a charge of 0, it has 4 Se at 2.46 to 2.93 Å, where Sn had 6 Se at 2.88 to 3.05 Å (of which 2 Se are now 3.68 to 3.87 Å away), and lies 1.0 Å off the site.", "In HSE06 some of the charge is in a band at a charge of +1, so that state is left out.", "No run was made at a negative charge, since the search stops where PBEsol shows no level of the defect's own for more electrons, so such a state isn't ruled out.", "The remaining notes are on the crystal's structure and ground state.", "At its size, the gap in r²SCAN+rVV10 is typically 20 to 40% too narrow, by our tests, and can be under half the real one."], "on_the_method": {"known_error": "This sort of defect wasn't checked systematically, but donors' levels deeper than 0.1 eV were 0.3 eV from measured ones on average, and anion vacancies' 0.5 eV."}}, "run_times": {"this_property": ["Our DFT code, r²SCAN single point, 2 runs (13 atoms): 13 s (30 k-points) and 20 s (120 k-points) on 4 vCPUs (Intel Xeon).", "Our DFT code, r²SCAN single point with band energies, 2 runs (13 atoms, 72 k-points): 12 s (bands at 37 k-points) and 16 s (bands at 117 k-points) on 16 vCPUs (AMD EPYC).", "Our DFT code, r²SCAN single point with band energies, 2 runs (13 atoms): 17 s (60 k-points, bands at 4 k-points) and 19 s (72 k-points, bands at 17 k-points) on 4 vCPUs.", "Our DFT code, HSE06 single point with band energies (13 atoms, 48 k-points, bands at 3 k-points): 7.1 min on 16 vCPUs (Intel Xeon).", "Our DFT code, r²SCAN DFPT Γ-point phonons, permittivity and Born charges with their ground state (13 atoms, 72 k-points, 252-point k-mesh for the density and further k-points of its own for the field's response): 5.4 min on 16 vCPUs (Intel Xeon).", "pydefect, finite-size charge corrections, 11 runs: 2 to 3 s each on 4 vCPUs, summing to 26 s.", "Its runs, timed or not, include those on the perfect crystal, and the semilocal search for the defect's structures."]}}